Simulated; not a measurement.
{"formula": "Ag2WO4", "space_group": "Fd-3m", "property": "the gap in a hybrid whose exact exchange follows the crystal's screening at every distance", "method": {"name": "a range-separated dielectric-dependent hybrid, starting from the crystal as relaxed in r²SCAN", "program": "dft", "run_in": "DD-RSH-CAM with spin–orbit coupling", "in_general": "DD-RSH-CAM (Chen et al., 2018, Phys. Rev. Materials 2, 073803) has full exact exchange at short range, and at long range a share 1/ε∞, by r²SCAN. Elements beyond Ni bring spin–orbit coupling, except beside some lanthanides. Zero-point motion is omitted. On 37 semiconductors without O or Cu, at measured cells, its mean error was 0.16 eV, and plain HSE06's 0.22. Many oxides' gaps are 0.5 to 1 eV too wide. The DFT code gives the permittivity, the screening and the levels. Our own scripts fit the range, and find the band edges, taking levels between the k-mesh's points from a like hybrid of shorter range.", "caveats": ["Where a band edge is made of d levels whose shell isn't full, DD-RSH-CAM's gap can be far too wide: by 1 to 3 eV in the monoxides from MnO to NiO (Liu et al., 2020, J. Phys.: Condens. Matter 32, 015502). In our tests it is 0.7 eV too wide in TiO₂, whose shell is empty, and in LiCoO₂, whose cobalt has no moment, it is 6.5 eV where HSE06 gives 4.2."]}, "notes": ["The DFT code calculated the crystal as relaxed in r²SCAN, with no atom moved, and made its orbitals self-consistent in the dielectric-dependent hybrid DD-RSH-CAM. Here its share of exact exchange falls from 100% at short range to 23.1% at long range, and the rest is PBE's. The share is half way down when two electrons are 0.34 Å apart.", "The share at long range is the inverse of the electronic permittivity, which by perturbation theory in r²SCAN is 4.34.", "Where a band edge is made of d levels whose shell isn't full, DD-RSH-CAM's gap can be far too wide: by 1 to 3 eV in the monoxides from MnO to NiO (Liu et al., 2020, J. Phys.: Condens. Matter 32, 015502). In our tests it is 0.7 eV too wide in TiO₂, whose shell is empty, and in LiCoO₂, whose cobalt has no moment, it is 6.5 eV where HSE06 gives 4.2."], "structure": {"origin_choice": 2, "cell": {"a": 9.345}, "sites": [["Ag", "16c", 0, 0, 0], ["W", "8b", 0.375, 0.375, 0.375], ["O", "32e", 0.2646, 0.2646, 0.2646]], "relaxed_in": "r²SCAN", "starting_structure": "a calculated one from the Open Quantum Materials Database"}, "values": {"band_gap_by_DD-RSH-CAM_in_eV": 4.54, "excess_of_the_least_direct_gap_over_the_band_gap_by_DD-RSH-CAM_in_eV": 0, "electronic_permittivity_by_r²SCAN": 4.34, "inverse_range_of_the_screening_in_Å⁻¹": 1.39}, "notes_on_the_results": {"notes": ["The inverse range, μ = 1.39 Å⁻¹, is fitted to the screening, as calculated at 868 wavevectors in the random-phase approximation on r²SCAN's bands.", "Band gap in DD-RSH-CAM, with spin–orbit coupling: 4.54 eV, direct, at Γ. Without the coupling the band gap is 4.64 eV."]}, "run_times": {"this_calculation": ["r²SCAN DFPT permittivity and Born charges with their ground state (14 atoms, 4×4×4 k-mesh, further k-points of its own for the field's response): 26 s on 4 vCPUs (AMD EPYC).", "RPA@r²SCAN dielectric matrix at one q-point with its ground state (14 atoms, 4 k-points, 851 empty bands, 150 eV screening cutoff): 8 s on 16 vCPUs (AMD EPYC).", "DD-RSH-CAM single point (14 atoms, 4×4×4 k-mesh): 28 s on 16 vCPUs (Intel Xeon).", "r²SCAN+SOC single point with band energies (14 atoms, 3×3×3 k-mesh, with a search for the band edges over many further k-points): 9 s on 16 vCPUs (Intel Xeon).", "DD-RSH-CAM+SOC single point (14 atoms, 4×4×4 k-mesh): 4.2 min on 16 vCPUs (Intel Xeon).", "Together these used 80 vCPU-minutes."]}}